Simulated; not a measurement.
{"material": "amorphous SiO₂/largely crystalline HfO₂ with an oxide layer of Sr", "family": "dipole layers between amorphous silica and largely crystalline hafnia", "design": {"dopant": "Sr", "codopant": null, "share": 50}, "added_cations_1e14_per_cm2": {"Sr": 7.26}, "method": "Learned potentials made this structure. NEP89 quenched the two films, and PET-MAD relaxed them, and then, with every mass set to 25 u, melted the middle of the stack at 5000 K, held it at 3200 K for 4.5 ps, cooled it to 1400 K in 9 ps and then to 100 K, and relaxed it. r²SCAN at 500 eV (PAW, Γ point, dipole correction) then relaxed it for up to 12 steps, towards 0.12 eV/Å. Atoms tagged 0 stayed where the potentials put them, and those tagged 2 moved as one body. The undoped stacks' and crystalline oxides' values were calculated beforehand in the DFT code, with the same PAW files. A threshold shift is the vacuum step of a blank, which is the same stack with a layer of HfO₂, less this stack's.", "check_against_measurements": "This method missed its check: for six elements, differences between mean shifts were 0.32 V off, where 0.25 was allowed and predicting no change gives 0.44. That supports a large change's direction, and not its size. The other quantities are unchecked. Measured with Sr alone, in other stacks: the most negative of five caps of unknown dose (Kirsch et al., Applied Physics Letters, 2008), whose shifts were 0.25 to 0.6 V in size (Sivasubramani et al., VLSI Symposium 2007).", "limits": "There is no silicon channel, gate metal or fixed charge, and the layer was put at the interface by hand. The potentials have no explicit long-range electrostatics. PET-MAD's energies favour large dipoles more than r²SCAN's do, so it probably exaggerates differences between layers. The slab's free faces can set its gap. The melt's height is fixed by an assumed volume for each oxide, which the added thickness mostly repeats.", "note": "This is one small glass. Its step scatters from glass to glass by 0.6 to 1.2 V, depending on the layer, so only the mean of many is a prediction. A state's shares are as the DFT code divides it among the atoms, and another division would give other shares.", "zero_of_the_shifts": "The blank only adds HfO₂ to HfO₂, which should shift nothing, yet its vacuum step lies 0.26 ± 0.05 V from that of the stack with no layer, for an unknown cause. So the zero of these shifts is unsure by about that much, and those from the blank were mostly more negative than the measured ones.", "threshold_shift_of_all_cells_V": {"mean": -1.185, "standard_error": 0.085, "cells": 127, "mean_from_the_stack_with_no_layer": -0.909}, "r2SCAN": {"vacuum_step_hafnia_less_silica_eV": -1.331, "slab_gap_eV": 3.582, "highest_filled_state_shares": {"O": 0.94, "Si": 0.05, "Hf": 0.0, "Sr": 0.01}, "lowest_empty_state_shares": {"O": 0.39, "Si": 0.0, "Hf": 0.61, "Sr": 0.0}, "threshold_shift_V": 0.042, "largest_force_left_eV_per_angstrom": 0.081, "dopants": {"Sr": {"effective_coordination_number": 4.76, "oxygen_bond_angstrom": 2.514, "share_of_its_oxygens_on_Si": 0.88, "share_of_its_oxygens_on_Hf": 0.33}}, "Si_O_Si_bridges": 36, "oxygens_on_one_Si": 24, "O_O_bonds": 0}, "structure_from_the_learned_potentials": {"cell_angstrom": [10.5, 10.5, 29.0], "elements": "O O O Si O Si Si Si Si O O O Si O O Si O O Si O Si O O Si O Si O Si O Si O O O O O Si O O Si O Si O O O O O O Si O O O O O O O Si O Si Si Si Si O Si O O O O O Si O O O O Hf O Hf Hf O O O O O O O O O Hf Hf O O O Hf O Hf O O O O Hf O Hf O O O Hf O Hf Hf O O O O Hf Hf Hf O Hf Hf O Hf O O O Hf Hf Hf O O O Hf O Hf O O O O O O O O Hf O O O O O O Sr O Sr Sr O O O Sr Sr Sr Sr O Sr", "tags": "1010011110010111110000110000100011111101010100100001000111101011010101002212212212222111212111222221221121112122122111121111221212211121211112221111111111111111", "positions_angstrom": [[3.975, 3.293, 14.209], [8.64, 5.703, 7.564], [1.878, 9.71, 9.191], [5.654, 4.928, 6.755], [6.681, 10.021, 8.864], [5.379, 0.405, 8.761], [8.499, 8.309, 19.118], [3.024, 3.378, 15.467], [1.538, 4.782, 9.321], [6.353, 4.644, 8.201], [8.553, 8.902, 7.446], [8.861, 6.859, 18.38], [1.719, 0.686, 8.546], [9.898, 10.01, 12.247], [6.016, 6.389, 10.85], [9.066, 0.372, 11.186], [4.291, 9.763, 8.398], [9.58, 1.876, 10.939], [2.967, 1.622, 5.976], [2.766, 3.223, 5.665], [8.082, 9.222, 8.944], [2.188, 3.916, 8.034], [7.978, 7.789, 9.766], [0.562, 2.564, 10.821], [8.873, 7.211, 5.417], [7.969, 4.474, 8.411], [9.904, 9.843, 5.405], [2.728, 4.519, 6.619], [4.16, 0.351, 15.26], [0.227, 0.651, 5.946], [0.451, 7.987, 6.787], [4.494, 1.259, 5.483], [6.212, 6.208, 13.882], [9.15, 10.116, 9.736], [8.116, 5.013, 9.946], [3.186, 8.727, 9.041], [1.495, 1.633, 9.806], [5.184, 0.697, 12.823], [8.563, 2.838, 6.023], [1.302, 2.694, 12.189], [8.208, 5.837, 5.994], [5.147, 1.091, 10.228], [2.876, 1.287, 7.57], [8.33, 7.403, 14.868], [8.455, 3.114, 7.637], [5.592, 3.574, 5.889], [2.637, 5.205, 10.366], [9.53, 8.482, 6.233], [0.432, 0.506, 7.562], [6.58, 5.996, 5.946], [1.726, 0.815, 5.284], [3.795, 2.895, 16.884], [4.114, 5.325, 6.88], [0.811, 6.047, 8.573], [7.326, 1.817, 5.608], [7.596, 6.453, 10.671], [2.627, 8.184, 16.062], [6.073, 1.364, 11.58], [1.909, 8.775, 14.718], [1.43, 6.865, 7.321], [5.552, 0.275, 14.395], [1.761, 5.754, 6.17], [7.859, 6.29, 13.776], [0.314, 3.926, 9.952], [8.563, 4.352, 5.338], [2.846, 8.985, 13.396], [5.712, 1.647, 7.722], [3.459, 8.219, 10.514], [5.797, 2.002, 6.151], [7.458, 0.495, 11.591], [2.737, 7.598, 7.951], [9.898, 2.016, 5.642], [8.238, 2.983, 21.902], [9.712, 9.982, 23.287], [6.448, 2.683, 17.868], [9.714, 2.982, 23.287], [1.875, 8.232, 22.184], [7.035, 8.371, 19.837], [0.508, 4.73, 23.655], [2.988, 6.482, 21.899], [9.677, 8.254, 20.231], [5.709, 6.484, 21.705], [8.567, 1.233, 23.716], [3.316, 4.732, 23.713], [8.236, 6.485, 21.903], [4.432, 1.264, 19.15], [5.487, 2.85, 19.636], [2.852, 8.428, 18.077], [0.507, 8.233, 23.658], [8.963, 9.631, 18.319], [5.708, 9.982, 21.706], [5.506, 9.99, 19.477], [1.638, 8.229, 19.829], [0.226, 6.473, 19.618], [0.462, 2.981, 21.699], [5.756, 1.232, 23.662], [2.99, 2.982, 21.899], [8.568, 8.234, 23.716], [4.462, 2.981, 23.289], [6.557, 0.009, 17.758], [7.125, 1.233, 22.191], [3.315, 1.233, 23.712], [0.689, 7.818, 14.2], [4.254, 9.78, 17.718], [7.127, 4.733, 22.189], [6.255, 9.348, 14.31], [5.14, 6.306, 19.457], [0.301, 10.099, 19.634], [0.459, 9.981, 21.7], [9.544, 1.258, 19.539], [0.46, 6.483, 21.7], [8.568, 4.735, 23.715], [8.15, 1.287, 18.067], [7.123, 8.234, 22.192], [1.877, 4.731, 22.184], [1.0, 6.084, 17.834], [2.53, 4.68, 18.04], [0.903, 1.12, 16.593], [1.577, 4.74, 19.983], [4.459, 9.982, 23.29], [6.759, 4.678, 20.06], [2.408, 4.801, 15.962], [1.749, 2.359, 15.275], [4.965, 1.17, 16.962], [1.876, 1.233, 22.183], [9.712, 6.483, 23.287], [9.516, 4.844, 19.902], [5.757, 4.732, 23.66], [4.215, 4.434, 19.37], [4.46, 6.481, 23.29], [5.711, 2.981, 21.705], [7.995, 4.934, 18.541], [9.462, 1.042, 16.488], [4.44, 8.236, 19.67], [3.314, 8.232, 23.711], [1.392, 10.101, 17.909], [0.507, 1.233, 23.655], [6.882, 1.209, 20.072], [8.532, 4.9, 14.249], [1.442, 1.248, 20.15], [0.133, 2.999, 19.59], [2.987, 9.983, 21.9], [8.236, 9.983, 21.903], [5.755, 8.232, 23.664], [1.238, 2.912, 17.929], [3.624, 6.493, 18.062], [6.376, 6.11, 17.921], [5.036, 8.079, 12.325], [8.292, 6.652, 12.166], [5.928, 7.558, 15.903], [4.813, 4.407, 10.388], [8.96, 3.264, 18.056], [6.184, 2.922, 11.808], [6.375, 1.39, 15.281], [2.616, 1.182, 13.292], [0.122, 5.81, 15.376], [9.162, 9.586, 14.523], [1.148, 8.193, 11.647], [1.161, 10.228, 15.109], [6.38, 3.65, 14.121]]}, "structure_after_r2SCAN": {"cell_angstrom": [10.5, 10.5, 29.0], "elements": "O O O Si O Si Si Si Si O O O Si O O Si O O Si O Si O O Si O Si O Si O Si O O O O O Si O O Si O Si O O O O O O Si O O O O O O O Si O Si Si Si Si O Si O O O O O Si O O O O Hf O Hf Hf O O O O O O O O O Hf Hf O O O Hf O Hf O O O O Hf O Hf O O O Hf O Hf Hf O O O O Hf Hf Hf O Hf Hf O Hf O O O Hf Hf Hf O O O Hf O Hf O O O O O O O O Hf O O O O O O Sr O Sr Sr O O O Sr Sr Sr Sr O Sr", "tags": "1010011110010111110000110000100011111101010100100001000111101011010101002212212212222111212111222221221121112122122111121111221212211121211112221111111111111111", "positions_angstrom": [[4.024, 3.122, 13.872], [8.64, 5.703, 7.564], [1.939, 9.719, 9.184], [5.654, 4.928, 6.755], [6.681, 10.021, 8.864], [5.373, 0.377, 8.695], [8.577, 8.084, 18.77], [3.08, 3.18, 15.133], [1.532, 4.779, 9.312], [6.353, 4.644, 8.201], [8.553, 8.902, 7.446], [8.944, 6.637, 18.046], [1.719, 0.686, 8.546], [9.976, 10.013, 12.129], [6.009, 6.267, 10.776], [9.096, 0.367, 11.107], [4.318, 9.738, 8.249], [9.552, 1.889, 10.872], [2.967, 1.622, 5.976], [2.766, 3.223, 5.665], [8.082, 9.222, 8.944], [2.188, 3.916, 8.034], [7.948, 7.795, 9.768], [0.533, 2.569, 10.799], [8.873, 7.211, 5.417], [7.969, 4.474, 8.411], [9.904, 9.843, 5.405], [2.728, 4.519, 6.619], [4.182, 0.17, 14.99], [0.227, 0.651, 5.946], [0.451, 7.987, 6.787], [4.494, 1.259, 5.483], [6.223, 6.096, 13.836], [9.195, 10.108, 9.665], [8.164, 5.003, 9.935], [3.244, 8.739, 8.976], [1.5, 1.609, 9.83], [5.179, 0.596, 12.619], [8.563, 2.838, 6.023], [1.248, 2.72, 12.176], [8.208, 5.837, 5.994], [5.096, 1.067, 10.14], [2.876, 1.287, 7.57], [8.351, 7.284, 14.818], [8.455, 3.114, 7.637], [5.592, 3.574, 5.889], [2.598, 5.234, 10.379], [9.53, 8.482, 6.233], [0.432, 0.506, 7.562], [6.58, 5.996, 5.946], [1.726, 0.815, 5.284], [3.866, 2.734, 16.562], [4.114, 5.325, 6.88], [0.811, 6.047, 8.573], [7.326, 1.817, 5.608], [7.586, 6.422, 10.633], [2.607, 7.959, 15.761], [6.094, 1.301, 11.442], [1.891, 8.59, 14.439], [1.43, 6.865, 7.321], [5.581, 0.125, 14.14], [1.761, 5.754, 6.17], [7.861, 6.198, 13.715], [0.308, 3.907, 9.9], [8.563, 4.352, 5.338], [2.834, 8.836, 13.141], [5.712, 1.647, 7.722], [3.566, 8.222, 10.422], [5.797, 2.002, 6.151], [7.48, 0.437, 11.484], [2.737, 7.598, 7.951], [9.898, 2.016, 5.642], [8.314, 2.746, 21.552], [9.788, 9.745, 22.936], [6.499, 2.447, 17.533], [9.789, 2.746, 22.936], [1.95, 7.995, 21.833], [7.112, 8.15, 19.485], [0.584, 4.494, 23.304], [3.063, 6.245, 21.548], [9.735, 8.035, 19.901], [5.784, 6.247, 21.355], [8.642, 0.997, 23.365], [3.391, 4.496, 23.363], [8.312, 6.249, 21.552], [4.493, 1.039, 18.829], [5.56, 2.626, 19.3], [2.896, 8.192, 17.756], [0.583, 7.996, 23.307], [9.028, 9.404, 17.964], [5.783, 9.746, 21.355], [5.561, 9.751, 19.14], [1.705, 7.986, 19.503], [0.294, 6.252, 19.277], [0.537, 2.745, 21.348], [5.832, 0.995, 23.312], [3.066, 2.746, 21.548], [8.643, 7.998, 23.365], [4.537, 2.744, 22.938], [6.605, -0.236, 17.419], [7.201, 0.997, 21.84], [3.39, 0.996, 23.362], [0.675, 7.651, 13.888], [4.311, 9.532, 17.396], [7.202, 4.496, 21.838], [6.298, 9.208, 14.039], [5.199, 6.062, 19.134], [0.361, 9.88, 19.294], [0.534, 9.744, 21.349], [9.612, 1.02, 19.2], [0.535, 6.246, 21.35], [8.644, 4.498, 23.364], [8.202, 1.052, 17.736], [7.199, 7.997, 21.842], [1.953, 4.494, 21.833], [1.081, 5.876, 17.506], [2.615, 4.457, 17.703], [0.958, 0.926, 16.295], [1.639, 4.514, 19.64], [4.534, 9.745, 22.939], [6.831, 4.437, 19.717], [2.446, 4.589, 15.635], [1.84, 2.122, 14.982], [4.996, 0.968, 16.674], [1.951, 0.996, 21.832], [9.788, 6.246, 22.936], [9.574, 4.628, 19.572], [5.832, 4.495, 23.309], [4.276, 4.195, 19.046], [4.535, 6.244, 22.939], [5.787, 2.745, 21.354], [8.076, 4.718, 18.208], [9.515, 0.853, 16.17], [4.508, 7.995, 19.347], [3.39, 7.996, 23.361], [1.456, 9.88, 17.588], [0.583, 0.996, 23.304], [6.949, 0.976, 19.724], [8.55, 4.792, 14.118], [1.507, 1.016, 19.801], [0.186, 2.776, 19.25], [3.062, 9.746, 21.549], [8.312, 9.747, 21.552], [5.831, 7.996, 23.314], [1.292, 2.691, 17.6], [3.705, 6.265, 17.722], [6.448, 5.89, 17.619], [5.0, 7.866, 12.274], [8.265, 6.631, 12.127], [6.011, 7.55, 15.806], [4.753, 4.312, 10.357], [9.013, 3.021, 17.763], [6.253, 2.854, 11.666], [6.412, 1.22, 15.033], [2.589, 0.979, 12.964], [0.207, 5.638, 15.088], [9.154, 9.449, 14.325], [1.161, 8.073, 11.419], [1.17, 10.034, 14.834], [6.42, 3.531, 13.985]]}, "run_times": ["melt and quench of 2 cells with the learned potential PET-MAD, 64 runs (160 atoms): 2,060 to 5,392 s each on 4 vCPUs (AMD EPYC, Intel Xeon).", "r²SCAN relaxation, 127 runs (160 atoms): 83 to 706 s each on 16 vCPUs (AMD EPYC, Intel Xeon).", "HSE06 single point, 4 runs (160 atoms): 406 to 810 s each on 16 vCPUs (AMD EPYC, Intel Xeon)."]}